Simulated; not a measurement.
{"material": "amorphous SiO₂/largely crystalline HfO₂ with an oxide layer of 75% Al and 25% V", "family": "dipole layers between amorphous silica and largely crystalline hafnia", "design": {"dopant": "V", "codopant": "Al", "share": 75}, "added_cations_1e14_per_cm2": {"Al": 5.44, "V": 1.81}, "method": "Learned potentials made this structure. NEP89 quenched the two films, and PET-MAD relaxed them, and then, with every mass set to 25 u, melted the middle of the stack at 5000 K, held it at 3200 K for 4.5 ps, cooled it to 1400 K in 9 ps and then to 100 K, and relaxed it. r²SCAN at 500 eV (PAW, Γ point, dipole correction) then relaxed it for up to 12 steps, towards 0.12 eV/Å. Atoms tagged 0 stayed where the potentials put them, and those tagged 2 moved as one body. The undoped stacks' and crystalline oxides' values were calculated beforehand in the DFT code, with the same PAW files. A threshold shift is the vacuum step of a blank, which is the same stack with a layer of HfO₂, less this stack's.", "check_against_measurements": "This method missed its check: for six elements, differences between mean shifts were 0.32 V off, where 0.25 was allowed and predicting no change gives 0.44. That supports a large change's direction, and not its size. The other quantities are unchecked. Measured with Al alone, in other stacks: +40 mV for each 10¹⁴/cm² (Suarez-Segovia et al., IEEE Electron Device Letters), and +0.12 V for 0.56 nm of its oxide (Zheng et al., IEEE Transactions on Electron Devices, 2022). No measured shift was compared for V.", "limits": "There is no silicon channel, gate metal or fixed charge, and the layer was put at the interface by hand. The potentials have no explicit long-range electrostatics. PET-MAD's energies favour large dipoles more than r²SCAN's do, so it probably exaggerates differences between layers. The slab's free faces can set its gap. The melt's height is fixed by an assumed volume for each oxide, which the added thickness mostly repeats.", "note": "This is one small glass. Its step scatters from glass to glass by 0.6 to 1.2 V, depending on the layer, so only the mean of many is a prediction. A state's shares are as the DFT code divides it among the atoms, and another division would give other shares.", "zero_of_the_shifts": "The blank only adds HfO₂ to HfO₂, which should shift nothing, yet its vacuum step lies 0.26 ± 0.05 V from that of the stack with no layer, for an unknown cause. So the zero of these shifts is unsure by about that much, and those from the blank were mostly more negative than the measured ones.", "threshold_shift_of_all_cells_V": {"mean": 0.284, "standard_error": 0.077, "cells": 127, "mean_from_the_stack_with_no_layer": 0.555}, "r2SCAN": {"vacuum_step_hafnia_less_silica_eV": -2.033, "slab_gap_eV": 2.877, "highest_filled_state_shares": {"O": 0.95, "Si": 0.0, "Hf": 0.04, "Al": 0.0, "V": 0.0}, "lowest_empty_state_shares": {"O": 0.29, "Si": 0.01, "Hf": 0.02, "Al": 0.0, "V": 0.68}, "threshold_shift_V": 0.105, "largest_force_left_eV_per_angstrom": 0.038, "dopants": {"Al": {"effective_coordination_number": 4.03, "oxygen_bond_angstrom": 1.781, "share_of_its_oxygens_on_Si": 0.48, "share_of_its_oxygens_on_Hf": 0.62}, "V": {"effective_coordination_number": 3.82, "oxygen_bond_angstrom": 1.716, "share_of_its_oxygens_on_Si": 0.44, "share_of_its_oxygens_on_Hf": 0.44}}, "Si_O_Si_bridges": 41, "oxygens_on_one_Si": 14, "O_O_bonds": 0}, "structure_from_the_learned_potentials": {"cell_angstrom": [10.5, 10.5, 29.0], "elements": "O O O O Si O O Si Si Si O O Si O O O O Si Si O O O O O Si Si O Si O O O O O Si Si Si O Si Si Si Si O O O O O O Si O O O O O O O O O O Si Si Si O O Si O O Si O O O Si O O O O O Hf O O Hf O O O O Hf O O O O O O O Hf O Hf O Hf O O Hf O O Hf Hf Hf Hf O Hf Hf O O Hf O O Hf O O O O O O Hf Hf O Hf O O O O O Hf Hf Hf O O Hf O Hf O O Hf O O O Al O Al O O O O O O Al Al Al V V O O O O O O Al O", "tags": "1011010000011000100100010110010101111111100011011001010111101110100100012111122221221221111122111222111211122112121221212111211212122222122112221111111111111111111111", "positions_angstrom": [[9.881, 5.973, 10.417], [8.428, 9.501, 7.566], [1.308, 2.533, 9.688], [7.929, 5.652, 11.961], [6.46, 1.243, 6.089], [6.844, 9.616, 12.196], [7.334, 5.438, 5.806], [0.918, 10.482, 6.603], [5.293, 10.36, 8.334], [8.407, 6.592, 6.265], [3.147, 2.494, 6.172], [7.978, 4.361, 16.536], [7.003, 9.815, 10.613], [2.041, 4.934, 6.142], [6.105, 4.55, 8.056], [6.341, 0.931, 7.682], [5.598, 10.377, 9.939], [0.314, 2.493, 8.416], [7.405, 8.448, 8.261], [2.781, 9.451, 10.133], [0.814, 1.424, 7.326], [8.409, 8.034, 5.434], [5.873, 8.886, 7.873], [4.526, 5.242, 10.254], [0.693, 5.272, 7.01], [1.747, 9.161, 14.312], [8.561, 2.19, 17.867], [3.574, 0.929, 6.218], [9.287, 2.164, 8.809], [5.124, 2.808, 9.988], [3.861, 0.274, 7.693], [3.572, 7.284, 11.372], [2.281, 0.068, 5.705], [1.282, 9.386, 9.429], [5.633, 8.97, 13.062], [9.468, 6.239, 11.957], [4.833, 1.815, 12.467], [0.827, 6.386, 9.8], [8.667, 1.806, 10.348], [0.04, 5.18, 14.482], [3.06, 8.773, 11.605], [7.872, 6.982, 7.757], [10.147, 10.115, 5.655], [5.003, 0.852, 5.419], [4.266, 9.538, 12.38], [0.787, 7.979, 10.027], [0.218, 3.897, 7.675], [5.771, 2.696, 11.496], [9.353, 7.688, 12.626], [9.927, 5.966, 6.239], [1.153, 6.205, 8.238], [1.897, 5.515, 10.629], [7.592, 0.254, 5.429], [6.163, 8.001, 19.504], [3.555, 4.084, 8.183], [8.231, 0.265, 10.253], [3.372, 5.048, 12.804], [7.357, 2.473, 11.089], [0.895, 1.51, 10.901], [6.264, 4.364, 6.424], [3.35, 5.692, 11.314], [0.528, 0.118, 10.119], [9.973, 3.766, 14.898], [4.898, 4.13, 9.096], [9.912, 2.017, 11.386], [6.743, 2.852, 5.974], [3.355, 4.049, 6.557], [10.483, 5.34, 12.879], [0.94, 9.397, 7.807], [4.732, 4.597, 5.869], [8.635, 9.6, 5.956], [7.414, 8.424, 9.877], [4.695, 9.628, 21.765], [9.185, 9.43, 18.061], [1.458, 10.441, 17.5], [8.087, 4.35, 19.876], [2.148, 1.473, 16.129], [7.464, 0.882, 23.525], [2.166, 9.627, 21.559], [0.924, 2.629, 23.147], [7.464, 7.885, 23.537], [8.464, 6.698, 17.893], [7.464, 4.378, 23.531], [5.02, 4.383, 23.574], [4.849, 0.686, 18.218], [5.02, 7.877, 23.576], [4.699, 2.631, 21.76], [8.668, 7.837, 19.984], [8.698, 0.82, 19.908], [5.792, 7.318, 12.859], [3.298, 4.42, 19.79], [3.822, 9.383, 18.067], [6.169, 2.629, 23.154], [9.942, 9.628, 21.768], [4.241, 4.206, 17.732], [3.451, 0.852, 19.797], [7.331, 2.478, 19.426], [5.022, 0.881, 23.576], [7.415, 6.138, 21.576], [6.167, 9.628, 23.157], [2.48, 3.033, 17.668], [3.331, 7.738, 19.891], [10.06, 0.753, 18.128], [0.919, 6.129, 23.15], [1.741, 2.998, 19.549], [2.189, 9.742, 19.33], [0.096, 1.91, 16.527], [3.581, 7.879, 22.045], [6.163, 6.13, 23.157], [0.666, 4.611, 19.546], [5.584, 2.781, 18.356], [8.828, 7.881, 22.058], [2.712, 2.678, 14.422], [7.414, 9.63, 21.572], [7.326, 6.181, 19.497], [4.698, 6.131, 21.757], [10.276, 4.383, 23.578], [1.875, 8.778, 12.72], [2.217, 7.882, 23.523], [6.242, 0.712, 19.725], [9.944, 6.133, 21.764], [1.792, 6.288, 19.406], [7.487, 9.615, 19.385], [0.836, 1.132, 19.604], [3.584, 4.38, 22.042], [4.039, 1.295, 16.566], [4.178, 4.576, 15.82], [2.17, 2.632, 21.559], [0.805, 8.154, 19.563], [2.217, 4.376, 23.516], [4.691, 7.558, 18.231], [3.586, 0.879, 22.042], [8.832, 4.381, 22.057], [10.277, 0.881, 23.576], [9.946, 2.633, 21.764], [0.922, 9.627, 23.149], [0.622, 6.812, 17.568], [8.834, 0.88, 22.054], [2.217, 0.877, 23.513], [6.458, 9.974, 17.483], [7.691, 6.292, 16.09], [2.168, 6.136, 21.563], [10.275, 7.877, 23.581], [7.419, 2.635, 21.57], [9.856, 7.798, 18.483], [8.014, 8.289, 15.328], [3.236, 1.433, 13.202], [5.955, 7.429, 16.581], [6.854, 5.445, 14.4], [5.829, 4.159, 12.288], [0.173, 9.256, 14.657], [5.616, 5.618, 18.539], [7.995, 1.955, 15.256], [6.531, 9.032, 15.968], [3.117, 4.409, 14.428], [1.869, 6.716, 16.328], [6.464, 5.67, 12.822], [8.91, 2.914, 16.104], [2.025, 1.376, 11.983], [9.636, 6.424, 15.095], [5.646, 9.474, 14.569], [2.37, 8.043, 15.328], [3.079, 6.238, 17.66], [2.47, 0.16, 14.471], [9.436, 8.127, 14.305], [1.594, 5.367, 15.086]]}, "structure_after_r2SCAN": {"cell_angstrom": [10.5, 10.5, 29.0], "elements": "O O O O Si O O Si Si Si O O Si O O O O Si Si O O O O O Si Si O Si O O O O O Si Si Si O Si Si Si Si O O O O O O Si O O O O O O O O O O Si Si Si O O Si O O Si O O O Si O O O O O Hf O O Hf O O O O Hf O O O O O O O Hf O Hf O Hf O O Hf O O Hf Hf Hf Hf O Hf Hf O O Hf O O Hf O O O O O O Hf Hf O Hf O O O O O Hf Hf Hf O O Hf O Hf O O Hf O O O Al O Al O O O O O O Al Al Al V V O O O O O O Al O", "tags": "1011010000011000100100010110010101111111100011011001010111101110100100012111122221221221111122111222111211122112121221212111211212122222122112221111111111111111111111", "positions_angstrom": [[9.936, 6.03, 10.324], [8.428, 9.501, 7.566], [1.326, 2.55, 9.669], [8.055, 5.766, 11.966], [6.46, 1.243, 6.089], [6.959, 9.654, 12.17], [7.334, 5.438, 5.806], [0.918, 10.482, 6.603], [5.293, 10.36, 8.334], [8.407, 6.592, 6.265], [3.147, 2.494, 6.172], [8.359, 4.465, 16.337], [7.063, 9.835, 10.583], [2.041, 4.934, 6.142], [6.105, 4.55, 8.056], [6.341, 0.931, 7.682], [5.651, 10.394, 9.932], [0.314, 2.493, 8.416], [7.405, 8.448, 8.261], [2.875, 9.55, 10.036], [0.814, 1.424, 7.326], [8.409, 8.034, 5.434], [5.873, 8.886, 7.873], [4.623, 5.302, 10.193], [0.693, 5.272, 7.01], [1.998, 9.262, 14.201], [8.92, 2.252, 17.617], [3.574, 0.929, 6.218], [9.287, 2.164, 8.809], [5.145, 2.825, 9.995], [3.861, 0.274, 7.693], [3.69, 7.38, 11.204], [2.281, 0.068, 5.705], [1.347, 9.418, 9.405], [5.732, 9.019, 13.003], [9.586, 6.356, 11.86], [4.998, 1.836, 12.444], [0.911, 6.417, 9.784], [8.73, 1.803, 10.344], [0.334, 5.313, 14.305], [3.186, 8.858, 11.486], [7.872, 6.982, 7.757], [10.147, 10.115, 5.655], [5.003, 0.852, 5.419], [4.386, 9.594, 12.296], [0.938, 8.002, 10.04], [0.218, 3.897, 7.675], [5.879, 2.738, 11.456], [9.539, 7.831, 12.464], [9.927, 5.966, 6.239], [1.153, 6.205, 8.238], [1.995, 5.555, 10.6], [7.592, 0.254, 5.429], [6.6, 8.118, 19.291], [3.555, 4.084, 8.183], [8.3, 0.267, 10.238], [3.57, 5.186, 12.709], [7.438, 2.508, 11.046], [0.954, 1.527, 10.888], [6.264, 4.364, 6.424], [3.463, 5.794, 11.221], [0.587, 0.124, 10.132], [10.323, 3.871, 14.688], [4.898, 4.13, 9.096], [9.971, 2.01, 11.389], [6.743, 2.852, 5.974], [3.355, 4.049, 6.557], [10.69, 5.497, 12.719], [0.94, 9.397, 7.807], [4.732, 4.597, 5.869], [8.635, 9.6, 5.956], [7.443, 8.425, 9.874], [5.176, 9.759, 21.525], [9.591, 9.545, 17.822], [1.843, 10.537, 17.289], [8.533, 4.472, 19.629], [2.522, 1.599, 15.982], [7.945, 1.013, 23.285], [2.647, 9.757, 21.319], [1.405, 2.759, 22.907], [7.944, 8.015, 23.297], [8.85, 6.836, 17.658], [7.944, 4.508, 23.291], [5.501, 4.513, 23.334], [5.286, 0.815, 17.989], [5.501, 8.007, 23.336], [5.18, 2.761, 21.52], [9.124, 7.953, 19.75], [9.147, 0.945, 19.675], [5.864, 7.365, 12.799], [3.737, 4.536, 19.56], [4.246, 9.509, 17.862], [6.65, 2.76, 22.914], [10.423, 9.759, 21.528], [4.648, 4.315, 17.534], [3.888, 0.994, 19.564], [7.755, 2.607, 19.19], [5.503, 1.012, 23.336], [7.896, 6.268, 21.336], [6.648, 9.759, 22.917], [2.873, 3.158, 17.468], [3.759, 7.852, 19.681], [10.46, 0.864, 17.913], [1.399, 6.26, 22.91], [2.166, 3.118, 19.343], [2.618, 9.877, 19.1], [0.483, 2.05, 16.34], [4.061, 8.01, 21.805], [6.644, 6.26, 22.917], [1.097, 4.732, 19.368], [6.002, 2.904, 18.146], [9.309, 8.011, 21.818], [2.938, 2.785, 14.278], [7.894, 9.761, 21.332], [7.757, 6.296, 19.266], [5.178, 6.262, 21.517], [10.757, 4.513, 23.338], [2.014, 8.863, 12.612], [2.698, 8.013, 23.283], [6.683, 0.84, 19.506], [10.425, 6.263, 21.524], [2.204, 6.414, 19.198], [7.911, 9.734, 19.154], [1.266, 1.262, 19.373], [4.064, 4.511, 21.802], [4.435, 1.44, 16.368], [4.476, 4.678, 15.629], [2.651, 2.762, 21.319], [1.239, 8.296, 19.315], [2.698, 4.507, 23.276], [5.097, 7.671, 18.052], [4.066, 1.01, 21.802], [9.312, 4.512, 21.817], [10.758, 1.011, 23.336], [10.427, 2.763, 21.524], [1.403, 9.757, 22.909], [0.998, 6.884, 17.379], [9.315, 1.011, 21.814], [2.698, 1.008, 23.273], [6.868, 10.089, 17.273], [8.022, 6.398, 15.892], [2.648, 6.266, 21.323], [10.756, 8.008, 23.341], [7.9, 2.766, 21.33], [10.267, 7.922, 18.246], [8.276, 8.407, 15.101], [3.391, 1.493, 13.082], [6.305, 7.539, 16.404], [6.961, 5.514, 14.348], [5.956, 4.213, 12.226], [0.439, 9.353, 14.597], [6.038, 5.727, 18.325], [8.361, 2.064, 15.013], [6.829, 9.136, 15.774], [3.369, 4.499, 14.291], [2.24, 6.808, 16.146], [6.561, 5.732, 12.771], [9.269, 3.014, 15.882], [2.125, 1.431, 11.93], [9.917, 6.548, 14.917], [5.764, 9.532, 14.503], [2.693, 8.152, 15.164], [3.472, 6.36, 17.462], [2.734, 0.248, 14.345], [9.706, 8.269, 14.124], [1.879, 5.493, 14.916]]}, "run_times": ["melt and quench of 2 cells with the learned potential PET-MAD, 64 runs (166 atoms): 2,394 to 5,449 s each on 4 vCPUs (AMD EPYC, Intel Xeon).", "r²SCAN relaxation, 128 runs (166 atoms): 111 to 646 s each on 16 vCPUs (AMD EPYC, Intel Xeon).", "HSE06 single point, 4 runs (166 atoms): 408 to 1,117 s each on 16 vCPUs (AMD EPYC, Intel Xeon)."]}